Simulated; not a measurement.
{"formula": "Mg5Al7O16", "space_group": "P2/m", "property": "orbital make-up of the electronic states", "method": {"name": "r²SCAN, with Löwdin's projections of the states", "program": "our DFT code", "known_error": "In our tests on 61 crystals, our DFT code and VASP agreed within 0.05 eV on a centre and 1 point on a share nine times in ten, but another choice of orbitals often changes a share by 10 to 60% of itself, and typically moves a centre by 0.1 eV, or by 0.3 for an early metal's d and 0.7 for a metal's p."}, "notes": ["Our DFT code projects the states on free atoms' orbitals, made orthogonal by Löwdin's method, and our own script averages over energy, so counts and shares are approximate.", "A shell's centre is the mean energy of the middle 80% of its filled states, over all its element's atoms, and its marks are the means around their 10% and 90% points. Its count includes its share of the bonds, so a formally empty shell has one too.", "What a shell has below the lowest energy that is counted, as in the 2s bands of N, O and F, is left out, so its count can be short.", "Energies are from the Fermi level, and states are counted down to −12 eV. A shell may have gaps between its marks, so its centre is a mean and needn't be a level. Weight in a distant band can pull a mark far out, and the centre too.", "Densities of states are of both spins, and are converged to about 5%, except beside narrow peaks and in dips. Those at the Fermi level are averaged over about 0.1 eV, so beside a steep edge they take in its tail.", "The rest of the states lies in shells that aren't named, such as most elements' outer s, or in no orbital, as between the atoms. Most metals' empty p shells aren't projected on, so their neighbours' counts and shares take in part of that weight.", "The remaining notes are on the crystal's structure and ground state.", "Without a U, r²SCAN can turn an insulating oxide or halide with moments into a metal.", "r²SCAN can give a metal moments that are too large, or that the real one lacks, and can choose the wrong order."], "caution": "The crystal's structure or ground state is in some doubt; see the notes after the results.", "structure": {"cell": {"a": 5.748, "b": 5.74, "c": 8.161, "beta": 90.94}, "sites": [["Mg", "1a", 0, 0, 0], ["Mg", "2m", 0.2464, 0, 0.3772], ["Mg", "2n", 0.2482, 0.5, 0.1261], ["Al", "1d", 0.5, 0, 0], ["Al", "1f", 0, 0.5, 0.5], ["Al", "1h", 0.5, 0.5, 0.5], ["Al", "4o", 0.257, 0.2504, 0.7473], ["O", "2m", 0.0419, 0, 0.7507], ["O", "2m", 0.4818, 0, 0.7629], ["O", "2n", 0.0305, 0.5, 0.7357], ["O", "2n", 0.4777, 0.5, 0.7313], ["O", "4o", 0.2504, 0.2789, 0.5126], ["O", "4o", 0.2671, 0.2333, 0.9795]], "relaxed_in": "r²SCAN", "starting_structure": "a calculated one from the Materials Project"}, "values": {"filled_shells": {"Al 3p": {"electrons_per_atom": 0.7, "centre_eV": -3.25, "lower_mark_eV": -4.5, "upper_mark_eV": -1.4}, "O 2p": {"electrons_per_atom": 5.3, "centre_eV": -2.11, "lower_mark_eV": -4.6, "upper_mark_eV": -0.5}}, "states_at_the_fermi_level_per_eV_per_atom": 0.22, "mean_states_per_eV_per_atom_in_ranges_from_the_fermi_level": {"−1.5 to 0 eV": 0.97, "−0.3 to 0 eV": 0.42, "0 to 0.3 eV": 0.12, "0 to 1.5 eV": 0.023}, "shares_at_the_fermi_level_percent": {"O 2p": 98, "the rest": 2}, "states_at_the_fermi_level_per_eV_per_atom_of_its_element": {"Al 3p": 0.004, "O 2p": 0.38}}, "ground_state": {"method": "r²SCAN", "program": "our DFT code", "energy_above_hull_meV_per_atom": 56, "magnetic_order": "ferromagnetic", "kind_of_order_is_decided_in_this_method": false}, "notes_on_the_results": {"notes": ["Within 1.5 eV of the Fermi level the density of states, per eV and atom and averaged over about 0.1 eV, is highest (1.37) at −0.90 eV. It stays above half of that from −1.58 to −0.28 eV. Within 1.5 eV of the Fermi level it is lowest (0.000) at the upper end of that range.", "The remaining notes are on the crystal's structure and ground state.", "The ground state's Fermi level lies about 0.2 eV below a gap of about 5.8 eV, with 1 hole between them for every 28 atoms. A functional without exact exchange, or a high symmetry, can spread out a carrier that the real crystal traps."]}, "run_times": {"this_property": ["Our DFT code, r²SCAN single point with density of states (28 atoms, 180 k-points, 1,152-point k-mesh for the density of states, spin-polarised): 2.3 min on 16 vCPUs (AMD EPYC)."]}}